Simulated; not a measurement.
{"formula": "AlO(OH)", "space_group": "Pnma", "property": "the elastic constants, and the bulk, shear and Young's moduli, in a hybrid", "method": {"name": "small strains in a hybrid, starting from the crystal as relaxed in r²SCAN0", "program": "dft", "run_in": "r²SCAN0", "as_run": ["The DFT code strained the relaxed crystal in r²SCAN0. Its stresses are corrected for a coarse k-mesh by runs of r²SCAN."], "in_general": "The crystal is strained slightly along each independent direction, in the hybrid that relaxed it and its own magnetic order. Each cell's atoms are relaxed on a coarse k-mesh, and r²SCAN's change of stress on a fine one corrects for that, except in a magnetic or correlated insulator, or where a strain nearly closes r²SCAN's gap. The moduli are Hill's means at 0 K. The DFT code relaxes the crystal and each strained cell's atoms, and gives the stresses. Our own scripts combine them and fit the constants."}, "notes": ["The DFT code strained the relaxed crystal in r²SCAN0. Its stresses are corrected for a coarse k-mesh by runs of r²SCAN."], "structure": {"cell": {"a": 9.353, "b": 2.824, "c": 4.383}, "sites": [["Al", "4c", 0.1448, 0.25, 0.0451], ["O", "4c", 0.3008, 0.25, 0.7872], ["O", "4c", 0.4466, 0.25, 0.3032], ["H", "4c", 0.4132, 0.25, 0.0909]], "relaxed_in": "r²SCAN0", "starting_structure": "a measured one from the Crystallography Open Database"}, "values": {"bulk_modulus_in_GPa": 162, "shear_modulus_in_GPa": 127, "Young's_modulus_in_GPa": 302}, "notes_on_the_results": {"notes": ["Elastic constants in GPa (atoms relaxed under strains of about 1%, x along a and y in the plane of a and b): C₁₁ = 361, C₁₂ = 101, C₁₃ = 73.6, C₂₂ = 423, C₂₃ = 48.1, C₃₃ = 264, C₄₄ = 105, C₅₅ = 125, C₆₆ = 138.", "A polycrystal, by Hill's mean: bulk modulus 162 GPa, shear modulus 127 GPa, Young's modulus 302 GPa, Poisson's ratio 0.19.", "Held at r²SCAN0's lattice and not its own, and with its atoms relaxed, r²SCAN gives a bulk modulus of 168 GPa and a shear modulus of 127 GPa."]}, "run_times": {"this_calculation": ["r²SCAN relaxation in a fixed cell for the elastic constants, 7 runs (16 atoms, 160 k-points): from 7 s to 17 s (both of those: 6 steps) on 16 vCPUs, summing to 73 s.", "r²SCAN0 relaxation in a fixed cell for the elastic constants, 6 runs (16 atoms, 24 k-points): from 8 s (4 steps) to 36 s (5 steps) on 16 vCPUs, summing to 87 s.", "r²SCAN single point for the elastic constants, 12 runs (16 atoms): from 3 s (24 k-points) to 6 s (160 k-points) on 4 vCPUs (AMD EPYC), summing to 56 s.", "Together these used 46 vCPU-minutes."]}}